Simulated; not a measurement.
{"subject": "Diffusion of one In adatom on monolayer WSe₂", "series": ["Adatoms on monolayer WSe₂, in which the adatom changes", "In adatoms on free-standing monolayers, in which the monolayer changes"], "substrate": "The cell has W₁₆Se₃₂ and one adatom, in 13.20 × 13.20 Å at 60°, and is 18.8 Å high. The sheet is free-standing, with no atom held, and its unstrained r²SCAN+rVV10 lattice constant is 3.299 Å. The clean slab was relaxed in each semilocal method, also from one random shake, which found nothing lower by over 0.02 eV.", "method": {"r²SCAN+rVV10": "Plane-wave PAW in the DFT code, with a cutoff of 450 eV (the middle of a smooth one), 2 × 2 k-points centred on Γ, Gaussian smearing of 0.01 eV extrapolated to zero, and a dipole correction. Spin is collinear, with a free moment. Each site and saddle is converged to 0.03 eV/Å on DFT's own forces, and each saddle's DFT curvature along its path is negative or nearly zero, unless a doubt says otherwise. Forces had an SCF tolerance of 1e-6 eV an atom, which is looser than the default. Each energy had the default, and the program's search for lower electronic states.", "rev-vdW-DF2": "Converged in the same way at its own lattice constant (+0.2%), with a cutoff of 420 eV. Its points began at r²SCAN+rVV10's, and it had no search of its own for other sites or paths.", "PBEsol": "Converged in the same way at its own lattice constant (-0.9%), with a cutoff of 420 eV. Its points began at r²SCAN+rVV10's, and it had no search of its own for other sites or paths.", "HSE06+D3(BJ)": "Single points on r²SCAN+rVV10's structures, at 420 eV, with the search for lower electronic states. D3 has its published weights, under which its coefficients can jump along a path, so the barriers are HSE06's without it. Only each route's highest saddle was repeated.", "search": "The learned potential PET-MAD-S v1.6.0, corrected to this case's 33 r²SCAN+rVV10 points, proposed the structures. From 6 unlike places it found 1 site and traced 2 paths between sites. Exchange with the surface's atoms isn't covered. Every energy here is DFT's, but which sites a saddle joins, and the stability of each point in other directions, rest on that corrected potential.", "left_out": "The energies have no zero-point or thermal part, and no spin–orbit coupling. The cell is neutral, and the surface has no defects but those named."}, "known_errors": ["Against 87 measured barriers on flat faces, mostly of metals, r²SCAN+rVV10's median error is 26% (0.08 eV), more often too high than too low, which misses our mark of 20%. Between cases that share an adatom or a substrate and differ by over 0.1 eV, it has the right order in 169 of 186 pairs, with a mean error of 47% of the mean difference. The measurements have errors too, and those of different laboratories sometimes differ severalfold. Only 9 of them aren't on metals (Ge(001), Si(001), TiO2(110), graphene), and there the median error is 31% (0.09 eV), or 26% in PBEsol.", "Against 26 measured adsorption energies of metal atoms, nearly all on metals, r²SCAN+rVV10's median error is 26% (0.53 eV; always guessing the measured median gives 15%), and it binds too strongly in 21. That misses our mark of 10%.", "A harder search from other starts, begun on another potential, was made for 10 random cases of this sort. It changed 1 of 8 barriers by over 0.03 eV (+0.03 eV), and 1 more had a value in only one of the searches. Rearranged structures are only met by chance, and it met one over 0.1 eV below the usual search's lowest in none of those cases. In one its lowest site was 0.4 eV (15%) higher.", "In 5 random cases on sheets, a wider cell changed barriers by a mean of 0.01 eV (2% of their mean size) and at most 0.02 eV, and adsorption energies by a mean of 0.03 eV (1% of their mean size) and at most 0.08 eV. In 1 case the larger cell gave no barrier."], "meanings": "An adsorption energy is from the clean slab and the free atom, and is negative where the atom binds. A barrier for hopping is the highest saddle on the lowest route that was found from the adatom's lowest site to a copy of it, less that site's energy. A structure counts as rearranged, and not as a site, if an atom of the slab has left its place, or if the adatom lies over 2 Å below where it would touch the slab from above (by covalent radii).", "doubts": ["Some of these results are doubtful; see the notes after them."], "energies_eV": {"barrier for hopping, in the easiest direction": {"r²SCAN+rVV10": 0.105, "rev-vdW-DF2": 0.086, "PBEsol": 0.117, "HSE06": 0.067}, "adsorption energy": {"r²SCAN+rVV10": -0.912, "rev-vdW-DF2": -0.941, "PBEsol": -0.976, "HSE06+D3(BJ)": -1.101}}, "agreement_between_methods": ["The barrier for hopping spans 0.050 eV among these 4 methods, or 53% of their mean size.", "The adsorption energy spans 0.189 eV among these 4 methods, or 19% of their mean size.", "They agree on the sign of each energy that more than one of them gives."], "rates_per_second": {"about": "At 25, 100, 250 and 400 °C, for crossing one copy of that saddle from the site that its barrier counts from, by transition-state theory with no tunnelling or recrossing. Every method takes r²SCAN+rVV10's prefactors, which treat the adatom alone, on a held slab, as a quantum harmonic oscillator. The prefactors haven't been checked against measurements, and an error of 0.1 eV in a barrier changes a rate 49-fold at 25 °C and 5.6-fold at 400 °C.", "hopping, in the easiest direction": {"prefactor": "1.0e12, 1.0e12, 1.0e12, 1.0e12 (from vibrations of 0.6, 1.2 and 2.3 THz at the site, and 0.8 and 2.2 THz across the saddle)", "note": "The barrier is under 3 kT from 25 °C in HSE06, and from 100 °C in rev-vdW-DF2, and from 250 °C in r²SCAN+rVV10 and PBEsol. The motion is then no longer by separate hops, and the rate is only a scale.", "r²SCAN+rVV10": "1.7e10, 3.9e10, 1.0e11, 1.7e11", "rev-vdW-DF2": "3.6e10, 7.1e10, 1.5e11, 2.3e11", "PBEsol": "1.1e10, 2.7e10, 7.7e10, 1.4e11", "HSE06": "7.6e10, 1.3e11, 2.3e11, 3.2e11", "fastest_over_slowest": "7, 4.7, 3, 2.4"}}, "routes_in_r²SCAN+rVV10": {"barrier for hopping, in the easiest direction": "Routes of this height span the whole plane. On the corrected potential one of them has 2 moves, of 1.3 and 2.0 Å, and advances by (1.6, 2.9) Å."}, "sites_and_saddles_in_r²SCAN+rVV10": {"lowest site": {"place": "0.7 Å from the site above W", "nearest_neighbours_A": "2 Se at 2.97, 1 Se at 3.55", "height_over_the_clean_slab's_outermost_atom_A": 2.44, "most_displaced_atom_of_the_slab": "W, by 0.04 Å", "adatom's_Bader_charge_e": 0.44, "adatom's_Hirshfeld_moment_muB": 0.33, "cell's_moment_muB": 1.0, "highest_filled_and_lowest_empty_level_at_the_sampled_k_points_from_the_vacuum_eV": {"r²SCAN+rVV10": [-3.47, -3.21], "HSE06+D3(BJ)": [-3.39, -2.96]}, "atoms_around_the_adatom_A": "In 0.00 0.00 0.00; Se 1.66 0.26 -2.45; Se -1.66 0.26 -2.45; Se 0.00 -2.61 -2.41; Se 0.00 3.11 -2.41; W 0.00 -0.73 -4.10"}, "saddle of the hop": {"energy_over_the_lowest_site_eV": 0.105, "place": "0.3 Å from a hexagon's centre", "nearest_neighbours_A": "1 Se at 2.97, 1 Se at 3.22, 1 Se at 3.23", "height_over_the_clean_slab's_outermost_atom_A": 2.5, "most_displaced_atom_of_the_slab": "Se, by 0.03 Å", "adatom's_Bader_charge_e": 0.5, "adatom's_Hirshfeld_moment_muB": 0.29, "cell's_moment_muB": 1.0, "highest_filled_and_lowest_empty_level_at_the_sampled_k_points_from_the_vacuum_eV": {"r²SCAN+rVV10": [-3.38, -3.22], "HSE06+D3(BJ)": [-3.36, -2.99]}, "adatom's_rough_share_of_the_motion_along_the_path": 0.96, "atoms_around_the_adatom_A": "In 0.00 0.00 0.00; Se 1.37 -0.78 -2.51; Se -1.91 -0.78 -2.47; Se -0.28 2.06 -2.47; Se -0.28 -3.65 -2.50; Se 3.03 2.08 -2.50"}}, "clean_surface": {"band_edges_on_a_Γ_centred_3x3_mesh_from_the_vacuum_eV": {"r²SCAN+rVV10": [-5.35, -3.64], "HSE06+D3(BJ)": [-5.48, -3.44]}, "the_same_at_the_k_points_of_the_adatom's_runs,_which_can_miss_the_edges": {"r²SCAN+rVV10": [-5.51, -3.41], "HSE06+D3(BJ)": [-5.66, -3.18]}}, "free_atom": {"moment_muB": {"r²SCAN+rVV10": 1.0, "rev-vdW-DF2": 1.0, "PBEsol": 1.0, "HSE06+D3(BJ)": 1.0}}, "notes_on_the_results": {"doubts": ["For the saddle of the hop, the program warned in HSE06+D3(BJ) that D3's coefficients switch near this geometry, which affects the adsorption energy."]}, "run_times": ["r²SCAN+rVV10 scan of a sheet's lattice constant in the DFT code (3 atoms): 15 s on 8 vCPUs (AMD EPYC).", "r²SCAN+rVV10 relaxation of a clean slab (48 atoms): 190 s on 16 vCPUs (AMD EPYC).", "search for sites and paths on the learned potential PET-MAD-S v1.6.0 (49 atoms): 87 s on 8 vCPUs (AMD EPYC).", "r²SCAN+rVV10 single points that steer the search in the DFT code, 4 runs (49 atoms): 186 to 413 s each on 16 vCPUs (AMD EPYC, Intel Xeon).", "search for sites and paths on the learned potential PET-MAD-S v1.6.0, corrected to the DFT points so far, 3 runs (49 atoms): 110 to 153 s each on 8 vCPUs (AMD EPYC, Intel Xeon).", "r²SCAN+rVV10 points that settle a minimum, and its search for lower states, in the DFT code (49 atoms): 292 s on 16 vCPUs (AMD EPYC).", "r²SCAN+rVV10 points that settle a saddle, and its search for lower states, in the DFT code, 2 runs (49 atoms): 673 to 1,370 s each on 16 vCPUs (AMD EPYC, Intel Xeon).", "r²SCAN+rVV10 single point of a clean slab, with the search for lower states, in the DFT code (48 atoms): 168 s on 16 vCPUs (AMD EPYC).", "r²SCAN+rVV10 states of a free atom in the DFT code (1 atoms): 169 s on 8 vCPUs (AMD EPYC).", "r²SCAN+rVV10 single point of a clean slab, for its band edges, in the DFT code (48 atoms): 8 s on one H200.", "r²SCAN+rVV10 single points for the adatom's vibrations in the DFT code, 2 runs (49 atoms): 438 to 561 s each on 16 vCPUs (Intel Xeon).", "rev-vdW-DF2 scan of a sheet's lattice constant in the DFT code (3 atoms): 22 s on 8 vCPUs (AMD EPYC).", "rev-vdW-DF2 relaxation of a clean slab, 2 runs (48 atoms): 28 to 226 s each on 16 vCPUs (Intel Xeon).", "rev-vdW-DF2 single point of a clean slab, with the search for lower states, in the DFT code (48 atoms): 161 s on 16 vCPUs (Intel Xeon).", "rev-vdW-DF2 states of a free atom in the DFT code (1 atoms): 131 s on 8 vCPUs (AMD EPYC).", "rev-vdW-DF2 points that settle a minimum, and its search for lower states, in the DFT code (49 atoms): 333 s on 16 vCPUs (Intel Xeon).", "rev-vdW-DF2 points that settle a saddle, and its search for lower states, in the DFT code, 2 runs (49 atoms): 780 to 1,901 s each on 16 vCPUs (AMD EPYC).", "PBEsol scan of a sheet's lattice constant in the DFT code (3 atoms): 18 s on 8 vCPUs (AMD EPYC).", "PBEsol relaxation of a clean slab, 2 runs (48 atoms): 20 to 72 s each on 16 vCPUs (AMD EPYC, Intel Xeon).", "PBEsol single point of a clean slab, with the search for lower states, in the DFT code (48 atoms): 121 s on 16 vCPUs (Intel Xeon).", "PBEsol states of a free atom in the DFT code (1 atoms): 49 s on 8 vCPUs (AMD EPYC).", "PBEsol points that settle a minimum, and its search for lower states, in the DFT code (49 atoms): 346 s on 16 vCPUs (Intel Xeon).", "PBEsol points that settle a saddle, and its search for lower states, in the DFT code, 2 runs (49 atoms): 327 to 1,775 s each on 16 vCPUs (AMD EPYC).", "HSE06+D3(BJ) single point of a clean slab, with the search for lower states, in the DFT code (48 atoms): 1,375 s on 32 vCPUs (AMD EPYC 9755).", "HSE06+D3(BJ) states of a free atom in the DFT code (1 atoms): 73 s on 8 vCPUs (AMD EPYC).", "HSE06+D3(BJ) single point of a clean slab, for its band edges, in the DFT code (48 atoms): 103 s on 32 vCPUs (AMD EPYC 9755).", "HSE06+D3(BJ) single points, with the search for lower states, in the DFT code (49 atoms): 124 s on one H100."]}